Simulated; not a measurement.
{"formula": "AgW(PO4)2", "space_group": "C2/m", "property": "band gap", "method": {"name": "HSE06, without phonons or spin–orbit coupling", "program": "dft", "known_error": "In our one test on a magnet of a 4d or 5d metal HSE06's gap was about 2 eV wider than the measured one, and in 44 magnetic insulators of 3d metals it missed by 0.7 eV on average."}, "notes": ["Whether the gap is direct is judged in the zone of the magnetic cell, which is twice as large as the crystal's primitive cell and folds its bands.", "Spin–orbit coupling, which is left out, may change this gap.", "An atomic sphere holds only a third to three quarters of a 4d or 5d ion's spin.", "The remaining notes are on the crystal's structure and ground state.", "The gap in r²SCAN+U may be too narrow, but a U on Mo or W can also open a gap in a crystal that is really a metal.", "The magnetic orders were compared without spin–orbit coupling, which is strong on W, and can change which is lowest.", "r²SCAN+U can choose the wrong magnetic order, or give one to a crystal that really has none.", "A U can give moments to a compound with one d electron that really has none, as it does the metal SrVO₃, and VO₂, whose ions really pair.", "With a U, an order of the d orbitals can distort a crystal far more than it really does."], "caution": "Some of these results are doubtful; see the notes after them.", "structure": {"cell": {"a": 8.373, "b": 5.285, "c": 7.802, "beta": 96.47}, "sites": [["Ag", "2a", 0, 0, 0], ["W", "2c", 0, 0, 0.5], ["P", "4i", 0.3299, 0, 0.2962], ["O", "4i", 0.2216, 0, 0.4456], ["O", "4i", 0.2439, 0, 0.1199], ["O", "8j", 0.058, 0.2648, 0.6721]], "relaxed_in": "r²SCAN+U (U = 3 eV on W)", "starting_structure": "a calculated one from the Alexandria database"}, "values": {"band_gap_eV": 1.72, "gap_type": "indirect", "least_direct_gap_eV": 1.84, "band_gap_with_spin_orbit_eV": null, "sizes_of_the_largest_moments_within_atomic_spheres_μB": {"W": 0.45}}, "ground_state": {"method": "r²SCAN+U", "program": "dft", "energy_above_hull_meV_per_atom": 29, "band_gap_eV": 1.56, "band_gap_with_spin_orbit_eV": 1.49, "magnetic_order": "antiferromagnetic"}, "notes_on_the_results": {"notes": ["HSE06 can hold up moments and open a false gap in a compound of a 4d or 5d metal that is really a metal, as many ruthenates and molybdates are.", "HSE06 with spin–orbit coupling isn't set up here for magnets. The change that the coupling makes in r²SCAN+U would leave a gap of 1.65 eV, but what it does to this partly filled shell there needn't hold in HSE06.", "The remaining notes are on the crystal's structure and ground state.", "The crystal's relaxation began in space group P-3m1 with 12 atoms in the primitive cell, and didn't keep that symmetry."]}, "run_times": {"this_property": ["HSE06 single point with band energies, 2 runs (24 atoms, 30 k-points, bands at 9 k-points, spin-polarised): 62 to 69 s each on 16 vCPUs (AMD EPYC).", "PBEsol+U single point, 2 runs (24 atoms, 8 k-points, spin-polarised): 11 to 14 s each on 4 vCPUs (AMD EPYC).", "PBEsol+U search for the lowest filling of the orbitals (24 atoms, 8 k-points, spin-polarised, light settings): 57 s on 4 vCPUs (AMD EPYC).", "Together these used 40 vCPU-minutes."]}}